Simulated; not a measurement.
{"formula": "C8H6N4", "space_group": "P-1", "property": "orbital make-up of the electronic states", "method": {"name": "r²SCAN+rVV10, with Löwdin's projections of the states", "program": "our DFT code", "known_error": "In our tests on 61 crystals, our DFT code and VASP agreed within 0.05 eV on a centre and 1 point on a share nine times in ten, but another choice of orbitals often changes a share by 10 to 60% of itself, and typically moves a centre by 0.1 eV, or by 0.3 for an early metal's d and 0.7 for a metal's p."}, "notes": ["Our DFT code projects the states on free atoms' orbitals, made orthogonal by Löwdin's method, and our own script averages over energy, so counts and shares are approximate.", "A shell's centre is the mean energy of the middle 80% of its filled states, over all its element's atoms, and its marks are the means around their 10% and 90% points. Its count includes its share of the bonds, so a formally empty shell has one too.", "What a shell has below the lowest energy that is counted, as in the 2s bands of N, O and F, is left out, so its count can be short.", "Energies are from the valence-band top, and states are counted down to −12 eV. A shell may have gaps between its marks, so its centre is a mean and needn't be a level. Weight in a distant band can pull a mark far out, and the centre too.", "The shares of the highest filled and the lowest empty state are means over any states that are degenerate with them. Those within 0.3 eV can differ, since a flatter band nearby can outweigh that state.", "The rest of the states lies in shells that aren't named, such as most elements' outer s, or in no orbital, as between the atoms.", "The remaining notes are on the crystal's structure and ground state.", "In a crystal of molecules, the gap in r²SCAN+rVV10 was typically 35 to 45% narrower than by G₀W₀ in our tests."], "values": {"filled_shells": {"C 2p": {"electrons_per_atom": 2.8, "centre_eV": -4.83, "lower_mark_eV": -9.5, "upper_mark_eV": -0.9}, "H 1s": {"electrons_per_atom": 0.7, "centre_eV": -5.6, "lower_mark_eV": -9.2, "upper_mark_eV": -2.8}, "N 2p": {"electrons_per_atom": 3.2, "centre_eV": -3.96, "lower_mark_eV": -9.3, "upper_mark_eV": -1.0}}, "shares_within_0.3_eV_of_the_valence_band_top_percent": {"C 2p": 73, "N 2p": 25, "the rest": 1}, "shares_within_0.3_eV_of_the_conduction_band_bottom_percent": {"N 2p": 49, "C 2p": 46, "H 1s": 1, "the rest": 4}, "shares_of_the_highest_filled_state_percent": {"C 2p": 68, "N 2p": 30, "the rest": 2}, "shares_of_the_lowest_empty_state_percent": {"N 2p": 47, "C 2p": 47, "H 1s": 1, "the rest": 4}}, "structure": {"cell": {"a": 7.879, "b": 9.675, "c": 10.331, "alpha": 88.2, "beta": 71.58, "gamma": 72.56}, "sites": [["C", "2i", 0.0544, 0.2911, 0.434], ["C", "2i", 0.1352, 0.1211, 0.9099], ["C", "2i", 0.1945, 0.4678, 0.8124], ["C", "2i", 0.1995, 0.3634, 0.3903], ["C", "2i", 0.2043, 0.3598, 0.9061], ["C", "2i", 0.2119, 0.0196, 0.4108], ["C", "2i", 0.2349, 0.9143, 0.3108], ["C", "2i", 0.236, 0.5948, 0.832], ["C", "2i", 0.2527, 0.3721, 0.0228], ["C", "2i", 0.2803, 0.9862, 0.5206], ["C", "2i", 0.2815, 0.6089, 0.9484], ["C", "2i", 0.2884, 0.4998, 0.0422], ["C", "2i", 0.3293, 0.7682, 0.3181], ["C", "2i", 0.3153, 0.0057, 0.8697], ["C", "2i", 0.3732, 0.8413, 0.5263], ["C", "2i", 0.397, 0.734, 0.4271], ["H", "2i", 0.0141, 0.2862, 0.5451], ["H", "2i", 0.0679, 0.6433, 0.5922], ["H", "2i", 0.0348, 0.0902, 0.8725], ["H", "2i", 0.0802, 0.1368, 0.0216], ["H", "2i", 0.2315, 0.6782, 0.7597], ["H", "2i", 0.262, 0.2877, 0.094], ["H", "2i", 0.2631, 0.0693, 0.5955], ["H", "2i", 0.3166, 0.7048, 0.9674], ["H", "2i", 0.3246, 0.5147, 0.1323], ["H", "2i", 0.348, 0.6855, 0.2424], ["H", "2i", 0.4311, 0.8089, 0.6087], ["H", "2i", 0.4704, 0.6221, 0.437], ["N", "2i", 0.0823, 0.1205, 0.2543], ["N", "2i", 0.1152, 0.1457, 0.3708], ["N", "2i", 0.1151, 0.2979, 0.7376], ["N", "2i", 0.1521, 0.983, 0.2178], ["N", "2i", 0.1392, 0.4235, 0.7116], ["N", "2i", 0.1537, 0.2566, 0.8545], ["N", "2i", 0.3107, 0.4237, 0.3583], ["N", "2i", 0.4575, 0.915, 0.836]], "relaxed_in": "r²SCAN+rVV10", "starting_structure": "a measured one from the Crystallography Open Database"}, "ground_state": {"method": "r²SCAN+rVV10", "program": "our DFT code", "energy_above_hull_meV_per_atom": 307, "magnetic_order": "none"}, "notes_on_the_results": {"notes": ["The remaining notes are on the crystal's structure and ground state.", "Its volume ends 9% smaller than in the measured structure from which it began. The calculation leaves out thermal and zero-point expansion."]}, "run_times": {"this_property": ["Our DFT code, r²SCAN+rVV10 single point with density of states (72 atoms, 36 k-points, 288-point k-mesh for the density of states): 3.4 min on 16 vCPUs (AMD EPYC)."]}}